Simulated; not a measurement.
{"formula": "Ca2Sb2O7", "space_group": "Imma", "property": "point defect", "of": {"defect": "Co on Sb's site", "site": ["Sb", "4d", 0.25, 0.25, 0.75]}, "method": {"name": "HSE06 supercell at one k-point, with the atoms held where r²SCAN left them after a search in PBEsol, and corrected for its size", "program": "VASP 6.6.1, with our DFT code for the band gap and the permittivities, and pydefect 0.10.1 for the correction", "known_error": "Twelve levels of V to Ni in five semiconductors, none an oxide or halide, lay 0.2 eV too near the valence band on average and up to 0.75."}, "notes": ["The remaining notes are on the crystal's structure and ground state.", "The gap in r²SCAN is typically 20 to 30% too narrow, by our tests."], "caution": "Some of these results are doubtful; see the notes after them.", "structure": {"cell": {"a": 7.314, "b": 10.228, "c": 7.479}, "sites": [["Ca", "4a", 0, 0, 0], ["Ca", "4c", 0.25, 0.25, 0.25], ["Sb", "4b", 0, 0, 0.5], ["Sb", "4d", 0.25, 0.25, 0.75], ["O", "4e", 0, 0.25, 0.8472], ["O", "8h", 0, 0.0938, 0.2713], ["O", "16j", 0.2086, 0.1182, 0.5634]], "relaxed_in": "r²SCAN", "starting_structure": "a calculated one from the Materials Project"}, "values": {"stable_charges": null, "transition_levels": null}, "ground_state": {"method": "r²SCAN", "program": "our DFT code", "energy_above_hull_meV_per_atom": 0, "magnetic_order": "none"}, "notes_on_the_results": {"notes": ["Charges from +4 to −4 were calculated, in a supercell of 88 atoms whose images lie 10.5 Å apart. There, at one mean-value k-point, away from Γ, VASP relaxed 43 defect structures with PBEsol, and then, with r²SCAN, the best at each charge that the defect held. A relaxation stops, often at its first step in the second functional, once it is predicted to gain under 4 meV more in the first or 8 meV in the second, and that gain is counted. One that runs out of steps may have up to 50 meV left. The size correction (after Kumagai and Oba) uses a static permittivity of 12 to 21 by axis. Of two sites it is on the one that is lowest at a charge of −2, by 1.32 eV in PBEsol. Its other charges were started only there, and on another site its levels may differ.", "VASP then ran HSE06 on nine of the defect's structures and on the perfect cell, with the atoms held. Those are the states that were stable in r²SCAN or might become so, with any other spin that lay lowest in PBEsol but that neither of the two could hold, and the hybrid hasn't tested any other charge. The valence-band top is the perfect cell's highest level, moved by r²SCAN's step from its k-point to the true top, and the gap of 3.8 eV is HSE06's by our DFT code. These values leave out spin–orbit coupling, which hardly changes the ground state's gap.", "Its levels in HSE06 aren't settled, since not every run finished soundly.", "Counting from the valence-band top, the study from r²SCAN's energies, in the same gap, has (+1/0) at 0.85 eV; (0/−1) at 1.21 eV; (−1/−2) at 2.39 eV.", "These further numbers aren't settled. By HSE06's own states, at +3, +2, 0, −1, −2 and −3, (+3/0) lies 0.38 eV above the valence-band top, (0/−1) lies 0.55 eV above the valence-band top, (−1/−2) lies 1.82 eV above the valence-band top and (−2/−3) lies 0.35 eV below the conduction-band bottom.", "The remaining notes are on the crystal's structure and ground state.", "Only estimates put some other structures of this formula higher, so one may still be lower. They rest partly on a stored DFT result in our DFT code's r²SCAN+rVV10, shifted by a fit to the scale of our DFT code's r²SCAN, and partly on structures that a learned potential relaxed, and DFT didn't."]}, "run_times": {"this_property": ["Our DFT code, r²SCAN single point (22 atoms, 45 k-points): 6 s on 4 vCPUs (Intel Xeon 6975P-C).", "Our DFT code, HSE06 single point with band energies (22 atoms, 45 k-points, bands at 2 k-points): 1.9 min on 16 vCPUs (AMD EPYC).", "Our DFT code, r²SCAN single point with band energies (22 atoms, 4×4×4 k-mesh, bands at 4 k-points): 14 s on 4 vCPUs (Intel Xeon 6975P-C).", "Our DFT code, r²SCAN DFPT Γ-point phonons, permittivity and Born charges with their ground state (22 atoms, 45 k-points, further k-points of its own for the field's response): 55 s on 16 vCPUs (AMD EPYC).", "pydefect, finite-size charge corrections, 56 runs: 2 to 3 s each on 4 vCPUs, summing to 2.1 min.", "Its runs, timed or not, include those on the perfect crystal, and the semilocal search for the defect's structures."]}}